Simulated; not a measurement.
{"material": "β-Al₀.₅Ga₁.₅O₃/β-AlGaO₃ on β-Al₀.₅Ga₁.₅O₃(001)", "family": "junctions of β-Ga₂O₃'s alloys", "design": {"substrate": "beta-Al0.5Ga1.5O3", "face": "001", "first": "beta-Al0.5Ga1.5O3", "second": "beta-AlGaO3"}, "junction": "β-Al₀.₅Ga₁.₅O₃/β-AlGaO₃ on β-Al₀.₅Ga₁.₅O₃(001)", "structure": "β-gallia", "substrate": "β-Al₀.₅Ga₁.₅O₃", "face": "(001)", "method": {"program": "dft", "version": "0.2.0 for most permittivities and relaxations of superlattices", "settings": "PAW at 520 eV. Each layer is relaxed in r²SCAN as a strained bulk crystal. Its band edges are those of a dielectric-dependent hybrid, which is PBE0 with its share of exact exchange set once to the inverse of the layer's electronic permittivity in r²SCAN. r²SCAN adds the shifts from a finer k-mesh and from spin–orbit coupling. The potentials at the atoms of an r²SCAN superlattice line up the two layers, whose middles are held while the interfaces relax, and the barriers are the mean of its two interfaces'."}, "check_against_measurements": {"summary": "The barrier for electrons was compared with 10 measured junctions of β-(Al,Ga)₂O₃ on β-Ga₂O₃ (Bhuiyan et al., 2020, 2021 and 2023; Wakabayashi et al., 2018), each a valence offset from photoemission plus measured gaps, with up to 52% Al, which was rounded to eighths. Its mean error was 0.07 eV in a value and 0.12 eV in a change between two junctions, but nine of the ten come from one laboratory and are uncertain by 0.15 to 0.2 eV, and four are on (100), which isn't offered here since its calculated value depends by up to 0.2 eV on where the alloy's cell is cut. The barrier for holes, on which the type of alignment rests, failed its check, and the face's effect, alloys with In or more Al, other substrates and the gaps are unchecked.", "properties": {"barrier for electrons": {"bar": "met", "least_change_taken_as_resolved": "0.2 eV"}}, "failed": {"barrier for holes": "an error in a change of 0.133 eV, against a bar of 0.06 and 0.125 for predicting no change"}}, "warnings": "An alloy is one small ordered cell, the interfaces are undoped, and the atoms don't vibrate. Whether a layer could be grown, or would relax its strain, separate or take another structure, is untested.", "definitions": "The barrier for electrons is the second layer's conduction edge less the first's, and that for holes is the first's valence edge less the second's. Of the four methods, the last is the result, and the only one that the check against measurements speaks of. The substrate only sets the lattice in the plane. Strain is positive under tension, against a lattice that in an alloy is interpolated linearly between calculated ones.", "barriers_from_the_first_layer_into_the_second_eV": {"r²SCAN": {"electrons": 0.463, "holes": -0.004}, "HSE06": {"electrons": 0.442, "holes": 0.013}, "dielectric-dependent hybrid": {"electrons": 0.512, "holes": 0.131}, "that hybrid with spin–orbit coupling": {"electrons": 0.512, "holes": 0.131}}, "calculated_alignment": "straddling (type I)", "layers": [{"material": "β-Al₀.₅Ga₁.₅O₃", "is_an_ordered_model_of_an_alloy": true, "strains_along_the_cell_vectors_in_the_plane_percent": [0.0, 0.0], "principal_strains_in_the_plane_percent": [0.0, 0.0], "strain_along_the_growth_percent": -0.04, "mean_bonds_A": {"Al–O": 1.941, "Ga–O": 1.989, "Ga–O in tetrahedra": 1.843}, "electronic_permittivity_r2scan": 3.56, "share_of_exact_exchange": 0.281, "orbitals_of_the_edges_r2scan": {"valence": {"O 2p": 0.984, "Ga 3d": 0.011}, "conduction": {"O 2s": 0.307, "O 2p": 0.046, "Al 3s": 0.075, "Ga 4s": 0.56, "Ga 4p": 0.012}}, "gap_eV": {"r²SCAN": 3.371, "HSE06": 4.501, "dielectric-dependent hybrid": 5.546, "that hybrid with spin–orbit coupling": 5.547}, "structure_before_relaxing_A": {"symbols": ["O", "O", "O", "O", "O", "O", "O", "O", "O", "O", "O", "O", "Al", "Ga", "Al", "Ga", "Ga", "Ga", "Ga", "Ga"], "cell": [[12.142, 0.0, 0.0], [0.0, 3.007, 0.0], [-1.381025, 0.0, 5.593022]], "positions": [[1.851517, 0.0, 0.615232], [7.922517, 1.5035, 0.615232], [5.667508, 0.0, 1.437407], [11.738508, 1.5035, 1.437407], [9.437926, 0.0, 2.44415], [3.366926, 1.5035, 2.44415], [1.323049, 0.0, 3.148871], [7.394049, 1.5035, 3.148871], [5.093466, 0.0, 4.155615], [-0.977534, 1.5035, 4.155615], [8.909457, 0.0, 4.977789], [2.838457, 1.5035, 4.977789], [7.580078, 0.0, 1.756209], [1.509078, 1.5035, 1.756209], [3.180897, 0.0, 3.836813], [9.251897, 1.5035, 3.836813], [10.76611, 0.0, 1.146569], [4.69511, 1.5035, 1.146569], [-0.005135, 0.0, 4.446452], [6.065865, 1.5035, 4.446452]]}, "structure_after_relaxing_A": {"symbols": ["O", "O", "O", "O", "O", "O", "O", "O", "O", "O", "O", "O", "Al", "Ga", "Al", "Ga", "Ga", "Ga", "Ga", "Ga"], "cell": [[12.142, 0.0, 0.0], [0.0, 3.007, 0.0], [-1.398956, 0.0, 5.590977]], "positions": [[1.877135, 0.0, 0.618716], [7.864359, 1.5035, 0.645407], [5.711244, -0.0, 1.439078], [11.747509, 1.5035, 1.44477], [9.363548, 0.0, 2.403462], [3.390356, 1.5035, 2.484016], [1.379497, -0.0, 3.187515], [7.352688, 1.5035, 3.106961], [5.0318, 0.0, 4.151899], [-1.004464, 1.5035, 4.146208], [8.865909, -0.0, 4.972262], [2.878685, 1.5035, 4.94557], [7.536525, -0.0, 1.753501], [1.518086, 1.5035, 1.78047], [3.20652, 0.0, 3.837476], [9.224958, 1.5035, 3.810507], [10.737857, 0.0, 1.147074], [4.699772, 1.5035, 1.14132], [0.005188, -0.0, 4.443904], [6.043272, 1.5035, 4.449657]]}}, {"material": "β-AlGaO₃", "is_an_ordered_model_of_an_alloy": true, "strains_along_the_cell_vectors_in_the_plane_percent": [0.92, 1.11], "principal_strains_in_the_plane_percent": [0.92, 1.11], "strain_along_the_growth_percent": -0.72, "mean_bonds_A": {"Al–O": 1.942, "Ga–O in tetrahedra": 1.848}, "electronic_permittivity_r2scan": 3.35, "share_of_exact_exchange": 0.298, "orbitals_of_the_edges_r2scan": {"valence": {"O 2p": 0.981, "Ga 4p": 0.008}, "conduction": {"O 2s": 0.308, "O 2p": 0.056, "Al 3s": 0.203, "Ga 4s": 0.427}}, "gap_eV": {"r²SCAN": 3.829, "HSE06": 4.957, "dielectric-dependent hybrid": 6.19, "that hybrid with spin–orbit coupling": 6.19}, "structure_before_relaxing_A": {"symbols": ["O", "O", "O", "O", "O", "O", "O", "O", "O", "O", "O", "O", "Al", "Al", "Al", "Al", "Ga", "Ga", "Ga", "Ga"], "cell": [[12.142, 0.0, 0.0], [0.0, 3.007, 0.0], [-1.367152, 0.0, 5.51244]], "positions": [[1.853043, 0.0, 0.606368], [7.924043, 1.5035, 0.606368], [5.671074, 0.0, 1.416697], [11.742074, 1.5035, 1.416697], [9.443988, 0.0, 2.408936], [3.372988, 1.5035, 2.408936], [1.330859, 0.0, 3.103504], [7.401859, 1.5035, 3.103504], [5.103774, 0.0, 4.095743], [-0.967226, 1.5035, 4.095743], [8.921804, 0.0, 4.906072], [2.850804, 1.5035, 4.906072], [7.584434, 0.0, 1.730906], [1.513434, 1.5035, 1.730906], [3.190413, 0.0, 3.781534], [9.261413, 1.5035, 3.781534], [10.768954, 0.0, 1.13005], [4.697954, 1.5035, 1.13005], [0.005894, 0.0, 4.38239], [6.076894, 1.5035, 4.38239]]}, "structure_after_relaxing_A": {"symbols": ["O", "O", "O", "O", "O", "O", "O", "O", "O", "O", "O", "O", "Al", "Al", "Al", "Al", "Ga", "Ga", "Ga", "Ga"], "cell": [[12.142, 0.0, 0.0], [0.0, 3.007, 0.0], [-1.426194, 0.0, 5.506162]], "positions": [[1.802434, -0.0, 0.639335], [7.873434, 1.5035, 0.639335], [5.72073, -0.0, 1.439487], [11.79173, 1.5035, 1.439487], [9.381802, -0.0, 2.402806], [3.310802, 1.5035, 2.402806], [1.334004, -0.0, 3.103356], [7.405004, 1.5035, 3.103356], [4.995076, 0.0, 4.066675], [-1.075924, 1.5035, 4.066675], [8.913373, 0.0, 4.866827], [2.842373, 1.5035, 4.866827], [7.564483, -0.0, 1.743895], [1.493483, 1.5035, 1.743895], [3.151324, -0.0, 3.762267], [9.222324, 1.5035, 3.762267], [10.769664, -0.0, 1.139996], [4.698664, 1.5035, 1.139996], [-0.053858, -0.0, 4.366166], [6.017142, 1.5035, 4.366166]]}}], "superlattice": {"thicknesses_A": {"β-Al₀.₅Ga₁.₅O₃": 14.0, "β-AlGaO₃": 13.8}, "atoms_held": [1, 4, 7, 10, 13, 16, 19, 21, 23, 25, 26, 28, 31, 34, 37, 39, 41, 44, 46, 48, 51, 53, 54, 56, 58, 60, 63, 66, 69, 72, 75, 78, 80, 82, 85, 88, 91, 93, 95, 98], "structure_before_relaxing_A": {"symbols": ["O", "O", "O", "O", "O", "O", "O", "O", "O", "O", "O", "O", "O", "O", "O", "O", "O", "O", "O", "O", "O", "O", "O", "O", "O", "O", "O", "O", "O", "O", "Al", "Al", "Al", "Ga", "Ga", "Ga", "Al", "Al", "Ga", "Ga", "Ga", "Ga", "Ga", "Ga", "Ga", "Ga", "Ga", "Ga", "Ga", "Ga", "O", "O", "O", "O", "O", "O", "O", "O", "O", "O", "O", "O", "O", "O", "O", "O", "O", "O", "O", "O", "O", "O", "O", "O", "O", "O", "O", "O", "O", "O", "Al", "Al", "Al", "Al", "Al", "Al", "Al", "Al", "Al", "Al", "Ga", "Ga", "Ga", "Ga", "Ga", "Ga", "Ga", "Ga", "Ga", "Ga"], "cell": [[12.142, 0.0, 0.0], [0.0, 3.007, 0.0], [5.079125, 0.0, 27.742847]], "positions": [[1.877135, 0.0, 0.618716], [12.620179, 0.0, 6.209693], [11.221223, 0.0, 11.80067], [7.864359, 1.5035, 0.645407], [6.465403, 1.5035, 6.236384], [5.066447, 1.5035, 11.827361], [5.711244, 0.0, 1.439078], [4.312288, 0.0, 7.030055], [2.913332, 0.0, 12.621032], [11.747509, 1.5035, 1.44477], [10.348553, 1.5035, 7.035747], [8.949597, 1.5035, 12.626724], [9.363548, 0.0, 2.403462], [7.964592, 0.0, 7.994439], [6.565636, 0.0, 13.585416], [3.390356, 1.5035, 2.484016], [1.9914, 1.5035, 8.074993], [12.734444, 1.5035, 13.66597], [1.379497, 0.0, 3.187515], [12.122541, 0.0, 8.778492], [7.352688, 1.5035, 3.106961], [5.953732, 1.5035, 8.697938], [5.0318, 0.0, 4.151899], [3.632844, 0.0, 9.742876], [11.137536, 1.5035, 4.146208], [9.73858, 1.5035, 9.737185], [8.865909, 0.0, 4.972262], [7.466953, 0.0, 10.563239], [2.878685, 1.5035, 4.94557], [13.621729, 1.5035, 10.536547], [7.536525, 0.0, 1.753501], [6.137569, 0.0, 7.344478], [4.738613, 0.0, 12.935455], [1.518086, 1.5035, 1.78047], [12.26113, 1.5035, 7.371447], [10.862174, 1.5035, 12.962424], [3.20652, 0.0, 3.837476], [1.807564, 0.0, 9.428453], [9.224958, 1.5035, 3.810507], [7.826002, 1.5035, 9.401484], [10.737857, 0.0, 1.147074], [9.338901, 0.0, 6.738051], [7.939945, 0.0, 12.329028], [4.699772, 1.5035, 1.14132], [3.300816, 1.5035, 6.732297], [14.04386, 1.5035, 12.323274], [12.147188, 0.0, 4.443904], [10.748232, 0.0, 10.034881], [6.043272, 1.5035, 4.449657], [4.644316, 1.5035, 10.040634], [9.733947, 0.0, 17.369858], [8.307753, 0.0, 22.87602], [3.662947, 1.5035, 17.369858], [14.378753, 1.5035, 22.87602], [13.652243, 0.0, 18.17001], [12.226049, 0.0, 23.676172], [7.581243, 1.5035, 18.17001], [6.155049, 1.5035, 23.676172], [5.171315, 0.0, 19.13333], [15.887121, 0.0, 24.639492], [11.242315, 1.5035, 19.13333], [9.816121, 1.5035, 24.639492], [10.691711, 0.0, 14.327717], [9.265517, 0.0, 19.833879], [7.839323, 0.0, 25.340041], [4.620711, 1.5035, 14.327717], [15.336517, 1.5035, 19.833879], [13.910323, 1.5035, 25.340041], [14.352783, 0.0, 15.291036], [12.926589, 0.0, 20.797198], [11.500395, 0.0, 26.30336], [8.281783, 1.5035, 15.291036], [6.855589, 1.5035, 20.797198], [5.429395, 1.5035, 26.30336], [6.12908, 0.0, 16.091188], [4.702886, 0.0, 21.59735], [15.418692, 0.0, 27.103512], [12.20008, 1.5035, 16.091188], [10.773886, 1.5035, 21.59735], [9.347692, 1.5035, 27.103512], [15.495996, 0.0, 18.474418], [14.069802, 0.0, 23.98058], [9.424996, 1.5035, 18.474418], [7.998802, 1.5035, 23.98058], [12.509031, 0.0, 14.986628], [11.082837, 0.0, 20.49279], [9.656643, 0.0, 25.998952], [6.438031, 1.5035, 14.986628], [5.011837, 1.5035, 20.49279], [15.727643, 1.5035, 25.998952], [6.559177, 0.0, 17.87052], [5.132983, 0.0, 23.376682], [12.630177, 1.5035, 17.87052], [11.203983, 1.5035, 23.376682], [9.303849, 0.0, 15.590528], [7.877655, 0.0, 21.096689], [6.451461, 0.0, 26.602852], [3.232849, 1.5035, 15.590528], [13.948655, 1.5035, 21.096689], [12.522461, 1.5035, 26.602852]]}, "structure_after_relaxing_A": {"symbols": ["O", "O", "O", "O", "O", "O", "O", "O", "O", "O", "O", "O", "O", "O", "O", "O", "O", "O", "O", "O", "O", "O", "O", "O", "O", "O", "O", "O", "O", "O", "Al", "Al", "Al", "Ga", "Ga", "Ga", "Al", "Al", "Ga", "Ga", "Ga", "Ga", "Ga", "Ga", "Ga", "Ga", "Ga", "Ga", "Ga", "Ga", "O", "O", "O", "O", "O", "O", "O", "O", "O", "O", "O", "O", "O", "O", "O", "O", "O", "O", "O", "O", "O", "O", "O", "O", "O", "O", "O", "O", "O", "O", "Al", "Al", "Al", "Al", "Al", "Al", "Al", "Al", "Al", "Al", "Ga", "Ga", "Ga", "Ga", "Ga", "Ga", "Ga", "Ga", "Ga", "Ga"], "cell": [[12.142, 0.0, 0.0], [0.0, 3.007, 0.0], [5.079125, 0.0, 27.742847]], "positions": [[1.860661, 0.0, 0.609687], [12.620179, 0.0, 6.209693], [11.214996, 0.0, 11.795417], [7.872806, 1.5035, 0.653165], [6.465403, 1.5035, 6.236384], [5.081587, 1.5035, 11.830026], [5.717219, -0.0, 1.442691], [4.312288, 0.0, 7.030055], [2.931937, 0.0, 12.626505], [11.739653, 1.5035, 1.461276], [10.348553, 1.5035, 7.035747], [8.93768, 1.5035, 12.603959], [9.367109, 0.0, 2.401844], [7.964592, 0.0, 7.994439], [6.571449, -0.0, 13.618046], [3.385566, 1.5035, 2.482435], [1.9914, 1.5035, 8.074993], [12.72414, 1.5035, 13.645246], [1.378758, -0.0, 3.187247], [12.122541, 0.0, 8.778492], [7.354914, 1.5035, 3.109999], [5.953732, 1.5035, 8.697938], [5.030757, 0.0, 4.149597], [3.632844, 0.0, 9.742876], [11.136666, 1.5035, 4.156383], [9.73858, 1.5035, 9.737185], [8.865909, 0.0, 4.972262], [7.457425, -0.0, 10.561425], [2.878685, 1.5035, 4.94557], [13.627683, 1.5035, 10.538426], [7.541952, -0.0, 1.762892], [6.137569, 0.0, 7.344478], [4.764165, 0.0, 12.941227], [1.510438, 1.5035, 1.774546], [12.26113, 1.5035, 7.371447], [10.843272, 1.5035, 12.950052], [3.202439, -0.0, 3.836989], [1.807564, 0.0, 9.428453], [9.229727, 1.5035, 3.810702], [7.826002, 1.5035, 9.401484], [10.736937, 0.0, 1.132495], [9.338901, 0.0, 6.738051], [7.920913, -0.0, 12.33175], [4.70324, 1.5035, 1.15333], [3.300816, 1.5035, 6.732297], [14.054722, 1.5035, 12.322859], [12.147188, 0.0, 4.443904], [10.745761, 0.0, 10.03156], [6.043272, 1.5035, 4.449657], [4.646966, 1.5035, 10.042345], [9.726398, -0.0, 17.369049], [8.307753, 0.0, 22.87602], [3.669128, 1.5035, 17.372014], [14.378753, 1.5035, 22.87602], [13.652243, 0.0, 18.17001], [12.225095, 0.0, 23.674704], [7.581243, 1.5035, 18.17001], [6.155006, 1.5035, 23.683163], [5.171315, 0.0, 19.13333], [15.887244, 0.0, 24.638957], [11.242315, 1.5035, 19.13333], [9.818788, 1.5035, 24.642776], [10.695022, -0.0, 14.359279], [9.265517, 0.0, 19.833879], [7.843015, 0.0, 25.337954], [4.6107, 1.5035, 14.308423], [15.336517, 1.5035, 19.833879], [13.907184, 1.5035, 25.339466], [14.371606, 0.0, 15.295125], [12.926589, 0.0, 20.797198], [11.506642, -0.0, 26.307097], [8.271159, 1.5035, 15.271616], [6.855589, 1.5035, 20.797198], [5.423983, 1.5035, 26.314016], [6.123044, 0.0, 16.085807], [4.702886, 0.0, 21.59735], [15.40898, 0.0, 27.094973], [12.215842, 1.5035, 16.092421], [10.773886, 1.5035, 21.59735], [9.355643, 1.5035, 27.111352], [15.495996, 0.0, 18.474418], [14.066042, -0.0, 23.98031], [9.424996, 1.5035, 18.474418], [8.003464, 1.5035, 23.980716], [12.535554, 0.0, 14.990735], [11.082837, 0.0, 20.49279], [9.66237, -0.0, 26.008363], [6.421233, 1.5035, 14.975354], [5.011837, 1.5035, 20.49279], [15.721802, 1.5035, 25.993998], [6.556277, 0.0, 17.867548], [5.132983, 0.0, 23.376682], [12.632259, 1.5035, 17.871652], [11.203983, 1.5035, 23.376682], [9.286335, -0.0, 15.593983], [7.877655, 0.0, 21.096689], [6.45098, 0.0, 26.587205], [3.243166, 1.5035, 15.590599], [13.948655, 1.5035, 21.096689], [12.525948, 1.5035, 26.614831]]}}, "run_times": ["r²SCAN relaxation of a strained layer in the DFT code (20 atoms): 17 s on 16 vCPUs (AMD EPYC).", "r²SCAN bands and permittivity of a strained layer in the DFT code (20 atoms): 79 s on 16 vCPUs (AMD EPYC).", "r²SCAN, HSE06, dielectric-dependent hybrid and spin–orbit levels of a strained layer in the DFT code (20 atoms): 54 s on 16 vCPUs (AMD EPYC).", "r²SCAN relaxation of a strained layer in the DFT code (20 atoms): 17 s on 16 vCPUs (AMD EPYC).", "r²SCAN bands and permittivity of a strained layer in the DFT code (20 atoms): 437 s on 16 vCPUs (Intel Xeon).", "r²SCAN, HSE06, dielectric-dependent hybrid and spin–orbit levels of a strained layer in the DFT code (20 atoms): 44 s on 16 vCPUs (AMD EPYC).", "r²SCAN relaxation of the superlattice (100 atoms): 93 s on 16 vCPUs (Intel Xeon)."]}